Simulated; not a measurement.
{"formula": "FeAl", "space_group": "Pm-3m", "property": "relaxed structure and ground state", "method": {"name": "vdW-DF2", "program": "VASP 6.6.1", "in_general": "The crystal is relaxed with density functional theory in VASP, a plane-wave PAW code, using vdW-DF2, a nonlocal van der Waals functional, with spin. DFT starts from a learned potential's guess (PET-MAD or PET-OMat) where that lies near the starting structure, and from the starting structure too where the guess goes far. A few collinear magnetic orders are tried wherever a moment survives, and the relaxation keeps the starting symmetry unless such an order lowers it. All this is at 0 K, for perfectly ordered crystals, without zero-point energy, spin–orbit coupling or a Hubbard U. VASP gives the energies, forces and stresses, and our own optimiser moves the atoms and the cell, with the stress corrected for the finite cutoff.", "caveats": ["This functional's exchange is a GGA's, which makes a magnetic insulator's gap far too narrow, or closes it. In our test rev-vdW-DF2 gave NiCl₂ 1.0 eV, where HSE06 gave 4.2."]}, "notes": ["This functional's exchange is a GGA's, which makes a magnetic insulator's gap far too narrow, or closes it. In our test rev-vdW-DF2 gave NiCl₂ 1.0 eV, where HSE06 gave 4.2."], "caution": "Some of these results are doubtful; see the notes after them.", "values": {"volume_Å3_per_atom": 12.35, "density_g_per_cm3": 5.57, "formation_energy_eV_per_atom": -0.333, "band_gap_eV": 0.0, "magnetic_order": "ferromagnetic", "net_spin_moment_μB_per_formula_unit": 0.65, "largest_atomic_spin_moment_μB": 0.68}, "structure": {"cell": {"a": 2.912}, "sites": [["Fe", "1a", 0, 0, 0], ["Al", "1b", 0.5, 0.5, 0.5]], "relaxed_in": "vdW-DF2", "starting_structure": "a measured one from the Crystallography Open Database", "before_relaxation": {"space_group": "Pm-3m", "cell": {"a": 2.91}, "sites": [["Fe", "1a", 0, 0, 0], ["Al", "1b", 0.5, 0.5, 0.5]]}}, "measured": ["Measured at an unlisted temperature: a = 2.910 Å (Makhlouf et al., Journal of Magnetism and Magnetic Materials 135, 257, 1994; COD 1541193). The relaxed volume is 0.2% larger."], "notes_on_the_results": {"notes": ["Relaxed FeAl: space group Pm-3m, 2 atoms in the primitive cell, 12.35 Å³ per atom, 5.57 g/cm³", "Neighbours: Fe has 8 Al at 2.52 Å and 6 Fe at 2.91 Å. Al has 8 Fe at 2.52 Å and 6 Al at 2.91 Å.", "Formation energy: −0.333 eV per atom, from ferromagnetic bcc Fe (space group Im-3m) and fcc Al (space group Fm-3m).", "Magnetism: undecided, since the lowest states are too close to rank with confidence. One has opposed spins and no net moment, and the results here are for another, which is ferromagnetic, with a net moment of 0.65 μB per formula unit (μ₀M = 0.307 T). The moments within atomic spheres, whose radii are about 0.4 of each atom's shortest bond and so grow with it, are Fe 0.68 μB.", "This is the lowest state found from 11 collinear starts. On the structure relaxed from parallel spins, rougher runs with fewer k-points give the states these energies in meV per Fe, by the share of Fe–Fe pairs that are opposed: parallel, 0; 1/6 at 2.91 Å, +8.5; 1/3 at 2.91 Å, +20; half at 2.91 Å, +24. With each relaxed and with the full k-points, the best other state (2/3 at 2.91 Å) lies 4.0 meV per Fe higher. The list leaves out further states, from +26 up.", "Band gap (vdW-DF2): none, so it is a metal. The density of states at the Fermi level, averaged over about 0.1 eV, is 1.14 per eV per atom. Its spin polarisation is 74%, in favour of the minority spin."]}, "run_times": {"this_calculation": ["VASP, vdW-DF2 single point, 16 runs: from 14 s (2 atoms, 1,458 k-points, spin-polarised, light settings) to 3.8 min (8 atoms, 1,728 k-points, spin-polarised) on 16 vCPUs, summing to 13 min.", "The learned potential PET-OMat, finite-difference Hessian to precondition DFT's relaxation, 12 runs: from 6 s (2 atoms) to 10 s (4 atoms) on 4 vCPUs, summing to 1.7 min.", "VASP, vdW-DF2 relaxation, 12 runs (spin-polarised): from 73 s (2 atoms, 2,048 k-points, 3 steps) to 12 min (8 atoms, 1,728 k-points, 4 steps) on 16 vCPUs, summing to 48 min.", "VASP, vdW-DF2 single point with band energies (2 atoms, 6,912 k-points, bands at 176 k-points, spin-polarised): 51 s on 16 vCPUs (AMD EPYC).", "Together these used 17 vCPU-hours."]}}